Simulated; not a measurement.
{"formula": "Ti2Ni2GaSb", "space_group": "I-42d", "property": "point defect", "of": {"defect": "Sb vacancy"}, "method": {"name": "HSE06 supercell at one k-point, with the atoms held where r²SCAN left them after a search in PBEsol, and corrected for its size", "program": "VASP 6.6.1, with our DFT code for the band gap and the permittivities, our DFT code for the step to the valence-band top, and pydefect 0.10.1 for the correction", "known_error": "This sort of defect wasn't checked systematically, but donors' levels deeper than 0.1 eV were 0.3 eV from measured ones on average, and anion vacancies' 0.5 eV. Any check of this hybrid's levels against measurement, here or in the notes, used r²SCAN's step from the supercell's highest filled level to the valence-band top. None was repeated with the hybrid's own step, which is used here. That step is calculated in our DFT code, and is taken to be the same in VASP."}, "notes": ["Charges from +3 to −3 were calculated, in a supercell of 60 atoms whose images lie 10.8 Å apart. There, at one mean-value k-point, away from Γ, VASP relaxed 17 defect structures with PBEsol, and then, with r²SCAN, the best at each charge that the defect held. A relaxation stops, often at its first step in the second functional, once it is predicted to gain under 4 meV more in the first or 8 meV in the second, and that gain is counted. One that runs out of steps may have up to 50 meV left. The size correction (after Kumagai and Oba) uses a static permittivity of 28 to 29 by axis.", "This method has missed carriers that trap themselves on low-spin Co in its oxides, so it may miss one on Ni here, and a level near a band edge may in truth be deeper.", "The remaining notes are on the crystal's structure and ground state.", "In an intermetallic compound, boride, carbide or silicide of a transition metal, the gap in r²SCAN can be too wide as well as too narrow."], "structure": {"cell": {"a": 5.783, "c": 11.537}, "sites": [["Ti", "8c", 0, 0, 0.2422], ["Ni", "8d", 0.2453, 0.25, 0.125], ["Ga", "4a", 0, 0, 0], ["Sb", "4b", 0, 0, 0.5]], "relaxed_in": "r²SCAN", "starting_structure": "a calculated one from the Open Quantum Materials Database"}, "values": {"host_band_gap_eV": 0.71, "stable_charges": [1, 0], "transition_levels": [{"charges": "+1/0", "above_valence_band_eV": 0.49, "below_conduction_band_eV": 0.22}]}, "ground_state": {"method": "r²SCAN", "program": "our DFT code", "energy_above_hull_meV_per_atom": 0, "magnetic_order": "none"}, "notes_on_the_results": {"notes": ["VASP then ran HSE06 on three of the defect's structures and on the perfect cell, with the atoms held. Those are the states that were stable in r²SCAN or might become so, and the hybrid hasn't tested any other charge. The valence-band top is the perfect cell's highest level, moved by HSE06's own step from its k-point to the true top, and the gap of 0.7 eV is HSE06's by our DFT code. These values leave out spin–orbit coupling, which hardly changes the ground state's gap. The step from the perfect cell's highest filled level to the valence-band top is 0.20 eV, by two HSE06 runs in our DFT code on r²SCAN's structures: the perfect supercell at its one k-point, and the crystal's own cell on a k-mesh. Having only one k-point shifts that level, usually downwards through the exact exchange, and counting the step from it cancels that error.", "As the Fermi level rises through the gap, the defect's charge goes from +1 to 0. (+1/0) lies 0.49 eV above the valence-band top and 0.22 eV below the conduction-band bottom. No negative state was found to be stable in the gap (though the crossing (0/−3) lies only 0.06 eV inside the conduction band).", "Counting from the valence-band top, the study from r²SCAN's energies, in the same gap, has (+1/0) at 0.49 eV.", "At a charge of +1, its 4 nearest Ni (at first 2.52 Å away) move about 0.05 Å inwards, and its 6 nearest Ti (at first 2.89 to 2.97 Å away) move by under 0.05 Å on average. At a charge of 0, with one unpaired electron and 71% of the atoms' spin on six Ti, its 4 nearest Ni (at first 2.52 Å away) move about 0.05 Å inwards, and its 6 nearest Ti (at first 2.89 to 2.97 Å away) move about 0.05 Å inwards."]}, "run_times": {"this_property": ["Our DFT code, r²SCAN single point (12 atoms, 75 k-points): 10 s on 4 vCPUs (AMD EPYC).", "Our DFT code, HSE06 single point with band energies (12 atoms, 75 k-points, bands at 2 k-points): 1.9 min on 16 vCPUs (AMD EPYC).", "Our DFT code, r²SCAN single point with band energies (12 atoms, 5×5×5 k-mesh, bands at 4 k-points): 13 s on 4 vCPUs (AMD EPYC).", "Our DFT code, r²SCAN DFPT Γ-point phonons, permittivity and Born charges with their ground state (12 atoms, 200 k-points, further k-points of its own for the field's response): 89 s on 16 vCPUs (AMD EPYC).", "pydefect, finite-size charge corrections, 21 runs: 2 to 4 s each on 4 vCPUs, summing to 51 s.", "Our DFT code, HSE06 single point of the perfect supercell for the step to the valence-band top (60 atoms, 1 k-point): 33 s on 16 vCPUs (Intel Xeon).", "Our DFT code, HSE06 single point with band edges for the step to the valence-band top (12 atoms, 125 k-points): 47 s on 16 vCPUs (Intel Xeon).", "Its runs, timed or not, include those on the perfect crystal, and the semilocal search for the defect's structures."]}}